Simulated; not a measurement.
{"formula": "Nb2Cr2C3", "space_group": "C2/m", "property": "surface energy and work function", "of": {"face": "(3 1 -1)", "termination": "Cr, with Nb2C3 at 0.27 Å beneath it as cut"}, "method": {"name": "r²SCAN on a slab", "program": "dft", "known_error": "In our r²SCAN tests on four faces of Fe and Ni, work functions were 0.25 to 1.0 eV too low, and Fe's mean surface energy matched measurement; other magnets' are untested."}, "notes": ["The slab was started in the crystal's magnetic order, and no other was tried at the face.", "The surface stress is rough: in our test on one face of a metal, it went from 0.8 to 1.9 N/m with the mesh and the thickness.", "The moments are sizes, for each element's outermost atoms, however deep those lie. Each is within a sphere whose radius is about 0.4 of its atom's shortest bond, so a change in that bond at the face changes the value by that alone.", "The cut breaks 22.9 Nb–Cr (2.85 to 3.15 Å), 11.5 Nb–C (2.23 Å), 11.5 Nb–Nb (3.09 to 3.23 Å), 5.7 Cr–C (1.98 Å) and 2.9 Cr–Cr (2.64 Å) bonds per nm², for the two new faces together.", "The slab is bare and stoichiometric. A learned potential (PET-OMat) chose its cut and starting positions, from which r²SCAN relaxed it. A reconstruction may have been missed, and no other thickness was tried.", "The remaining notes are on the crystal's structure and ground state.", "r²SCAN can give a metal moments that are too large, or that the real one lacks, and can choose the wrong order."], "values": {"surface_energy_J_per_m2": 1.9, "work_function_eV": 4.1, "tensile_surface_stress_averaged_over_directions_N_per_m": 2.2, "outer_atoms_move_out_from_slab_middle_A": {"Cr": -0.18}, "moment_within_spheres_of_topmost_atoms_μB": {"Cr": 2.07}, "their_moment_within_spheres_in_the_crystal_μB": {"Cr": 1.2}}, "structure": {"cell": {"a": 10.358, "b": 3.085, "c": 5.13, "beta": 108.28}, "sites": [["Nb", "4i", 0.387, 0, 0.1561], ["Cr", "4i", 0.1542, 0, 0.3408], ["C", "2a", 0, 0, 0], ["C", "4i", 0.2456, 0, 0.7432]], "relaxed_in": "r²SCAN", "starting_structure": "a calculated one from the Alexandria database", "slab": {"atoms": 70, "thickness_A": 11.2, "surface_cell": {"a": 5.99, "b": 11.76, "gamma": 97.7}}}, "ground_state": {"method": "r²SCAN", "program": "dft", "energy_above_hull_meV_per_atom": 0, "magnetic_order": "antiferromagnetic"}, "run_times": {"this_property": ["The learned potential PET-OMat, first guess at the structure, which DFT may not use (14 atoms): 9 s on 4 vCPUs (AMD EPYC).", "The learned potential PET-OMat, screening and relaxations of candidate slabs, 4 runs: from 72 s (at most 96 atoms, 1 face) to 3.6 min (at most 96 atoms, 14 faces) on 16 vCPUs (AMD EPYC), summing to 8.8 min.", "r²SCAN relaxation in a fixed cell, 4 runs (spin-polarised, cell with vacuum, 6 steps): from 85 s (42 atoms, 48 k-points) to 2.6 min (56 atoms, 48 k-points) on 16 vCPUs (AMD EPYC), summing to 8.7 min.", "r²SCAN single point, 8 runs (spin-polarised): from 34 s (14 atoms, 1,512 k-points) to 4.0 min (70 atoms, 50 k-points, cell with vacuum) on 16 vCPUs (AMD EPYC), summing to 13 min.", "Together these used 8.3 vCPU-hours.", "These runs were for 4 cuts of its faces together."]}}